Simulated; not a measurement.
{"formula": "Ca3Ni2Zn4", "space_group": "C2/m", "property": "optical response and colour of a metal", "method": {"name": "r²SCAN", "program": "dft", "known_error": "In our tests on 21 metals, its reflectance near 633 nm missed the measured one by 4 percentage points in the median, but by 19 to 28 in copper, TiN and AuAl₂, and in an earlier test by 38 in VN."}, "notes": ["The spectrum is that of independent particles, without local fields or spin–orbit coupling. The free electrons' damping isn't calculated, but taken as 0.1 eV. The transitions between bands are smeared by 0.1 eV, and their lifetimes, which would smooth peaks and dips, are left out.", "A reflectance is a flat surface's at normal incidence, and the colour is that of its mirror reflection in daylight. They and ε are means over polarisations. The film is free-standing and has that mean ε, and the sunlight is AM1.5G. The sphere is far smaller than the wavelength, and a value for a range is a mean over photon energy.", "The lowest plasmon is taken as the first energy at which ε₁ rises through zero with an ε₂ under 2, or under 5 if that zero is sharp. The strongest peak of energy loss can lie far higher. Over 8 eV ε₁ often grazes zero, so the plasmon can be many eV wide, and another zero could have counted. Its energy hasn't been tested against measurement."], "structure": {"cell": {"a": 10.085, "b": 4.433, "c": 8.183, "beta": 103.35}, "sites": [["Ca", "2a", 0, 0, 0], ["Ca", "4i", 0.3771, 0, 0.307], ["Ni", "4i", 0.3103, 0, 0.6345], ["Zn", "4i", 0.1037, 0, 0.4132], ["Zn", "4i", 0.2824, 0, 0.9159]], "relaxed_in": "r²SCAN", "starting_structure": "a calculated one from the Alexandria database"}, "values": {"unscreened_plasma_energy_of_free_electrons_eV": 4.15, "least_unscreened_plasma_energy_over_polarisations_eV": 3.78, "polarisation_of_plasmon_and_onset": "in the direction in which the crystal conducts best", "lowest_plasmon_eV": 11.61, "interband_onset_eV": null, "reflectance_percent": {"450 nm": 58, "550 nm": 62, "633 nm": 63, "650 nm": 64}, "permittivity_at_633_nm": {"ε1": -9.1, "ε2": 14}, "interband_ε2": {"0.5 eV": 79, "0.75 eV": 45, "1 eV": 30, "1.25 eV": 26, "1.5 eV": 19, "2 eV": 14, "3 eV": 7.3, "5 eV": 3.8}, "plasmonic_quality_−ε1/ε2_at_633_nm": 0.64, "colour_CIELAB": {"L*": 83, "a*": 0, "b*": 4, "C*": 4}, "sunlight_absorbed_by_an_opaque_piece_percent": 33, "daylight_through_a_10_nm_film_percent": 33, "width_of_hyperbolic_range_eV": 0.0, "absorption_of_a_small_sphere_in_water_um2_per_um3": {"400 to 700 nm": 24, "700 to 1350 nm": 5.4}, "mean_interband_ε2_from_800_to_2500_nm": 36}, "ground_state": {"method": "r²SCAN", "program": "dft", "energy_above_hull_meV_per_atom": 63, "magnetic_order": "none"}, "notes_on_the_results": {"notes": ["The free electrons' plasma energy is 4.15 eV (4.4 along b, 4.2 perpendicular to the ab plane and 3.8 along a). The plasmon is given for light polarised in the direction in which the crystal conducts best. With the transitions between bands, the lowest plasmon lies at 11.61 eV, where that polarisation's ε₁ rises through zero and ε₂, with the free electrons' part, is 0.70.", "For light polarised in the direction in which the crystal conducts best, the ε₂ of the transitions between bands is already over 1 at 0.3 eV, the lowest energy that is looked at, so no onset is given. A clear window, in which it stays under 1 just above the plasmon, is looked for only where the plasmon lies under 5 eV.", "At 633 nm, by axis, ε is −13 + 16i at 5° from c, −10 + 13i along b and −4.0 + 13i nearly perpendicular to the bc plane. Depending on the polarisation, the reflectance runs from 55 to 68%, a contrast of 13 points.", "The absorption of a small sphere of it in water has no strong, clear peak between 0.5 and 5 eV, but rises to 104 μm² per μm³ by 5 eV. The sphere's plasmon needs ε₁ near −3.5 and a small ε₂."]}, "run_times": {"this_property": ["r²SCAN single point with independent-particle optics (9 atoms, 384 k-points, 192-point k-mesh for the optics, 136 bands, k·p interpolation between the k-points): 60 s on 16 vCPUs (AMD EPYC)."]}}